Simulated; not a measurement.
{"formula": "Li2MgGeO4", "space_group": "Pmn2_1", "property": "lattice thermal conductivity", "of": {"temperature_K": 600}, "method": {"name": "the phonons' Boltzmann equation with three-phonon, four-phonon and isotope scattering, and wave-like tunnelling between branches, on forces from r²SCAN", "program": "The DFT code, phono3py 4.13 and FourPhonon 1.3, with our own scripts for the force constants", "known_error": "In our test of r²SCAN near 300 K on 44 crystals that are bonded in three dimensions, it lay typically 13% above single crystals' measured values and 50% above polycrystals', and one in ten was off by a factor of 2."}, "notes": ["The crystal is taken as perfectly ordered, and any mixing of its elements on one kind of site, as in a solid solution, would usually lower the conductivity, and greatly if their masses differ widely.", "The conductivity is a mean over directions, for the perfect lattice as it is at 0 K, whether or not that survives to this temperature.", "The force constants were fitted to the forces in 86 randomly displaced supercells, with Born charges found by perturbation theory with r²SCAN.", "The strongest bonds set the cubic forces' share, which says little of a loosely held atom.", "The carriers' medians are weighted by the heat that each mode carries, and that of the free path needn't be the product of the other two. These medians follow whichever modes still carry the heat, so more scattering can raise them.", "The carriers' speed along a direction is only its part that way, and the figures that name no direction are of the mean.", "Branches are counted from the lowest at each wavevector.", "The phonons' mesh has 441 wavevectors, and a listed mode's share of the heat is that of all its equivalent wavevectors together. The modes nearest Γ also stand for the longer waves that the mesh misses, so their shares, and those of the lowest frequencies, depend on the mesh.", "Tunnelling between branches is in the conductivity, and is left out of the shares of the heat and of the medians.", "An element's sites are numbered in the order in which the structure lists them.", "Wavevectors q are in the reciprocal axes of the conventional cell.", "The remaining notes are on the crystal's structure and ground state.", "The gap in r²SCAN is typically 20 to 30% too narrow, by our tests."], "values": {"conductivity_W_per_m_K": 8.4, "conductivity_by_axis_W_per_m_K": {"a": 11, "b": 5.2, "c": 8.9}, "isotopically_pure_conductivity_W_per_m_K": 8.6, "conductivity_in_100_nm_grains_W_per_m_K": 6.5, "conductivity_by_axis_within_one_100_nm_grain_W_per_m_K": {"a": 8.8, "b": 3.9, "c": 6.9}, "frequency_below_which_heat_is_carried_in_100_nm_grains_cm-1": {"50%": 112, "90%": 313}, "percent_of_heat_by_the_lowest_three_branches_in_100_nm_grains": 60, "lattice_thermal_diffusivity_mm2_per_s": 2.4, "isochoric_heat_capacity_MJ_per_m3_K": 3.5, "heat_carriers": {"median_free_path_nm": 20, "median_speed_km_per_s": 3.4, "median_lifetime_ps": 5.8, "percent_of_heat_capacity_that_carries_half_the_heat": 1.7}, "heat_carriers_along_the_best_direction": {"median_speed_km_per_s": 2.9, "median_lifetime_ps": 5.4, "percent_of_heat_capacity_that_carries_half_the_heat": 1.2}, "heat_carriers_along_the_worst_direction": {"median_speed_km_per_s": 2.5, "median_lifetime_ps": 8.1, "percent_of_heat_capacity_that_carries_half_the_heat": 0.42}, "frequency_below_which_heat_is_carried_cm-1": {"50%": 95, "90%": 278}, "percent_of_heat_by_frequency_cm-1": {"0 to 50": 17, "50 to 100": 36, "100 to 150": 22, "150 to 200": 7, "200 to 250": 5, "250 to 300": 5, "300 to 350": 3, "350 to 400": 2, "over 400": 3}, "percent_of_heat_by_branch": {"1": 25, "2": 25, "3": 18, "4": 5, "5": 5, "6": 3, "7 to 48": 19}, "modes_that_carry_the_most_heat": [{"branch": 3, "at": "q = (1/7, 0, 0)", "equivalent_wavevectors": 2, "frequency_cm-1": 58, "speed_km_per_s": 7.4, "lifetime_ps": 19, "percent_of_heat": 2.6}, {"branch": 1, "at": "q = (0, 0, 1/9)", "equivalent_wavevectors": 2, "frequency_cm-1": 25, "speed_km_per_s": 3.4, "lifetime_ps": 86, "percent_of_heat": 2.4}, {"branch": 3, "at": "q = (1/7, 1/7, 1/9)", "equivalent_wavevectors": 8, "frequency_cm-1": 89, "speed_km_per_s": 6.2, "lifetime_ps": 6.2, "percent_of_heat": 1.9}, {"branch": 3, "at": "q = (1/7, 0, 1/9)", "equivalent_wavevectors": 4, "frequency_cm-1": 73, "speed_km_per_s": 6.9, "lifetime_ps": 9.1, "percent_of_heat": 1.8}, {"branch": 2, "at": "q = (1/7, 1/7, 1/9)", "equivalent_wavevectors": 8, "frequency_cm-1": 52, "speed_km_per_s": 3.8, "lifetime_ps": 15, "percent_of_heat": 1.7}, {"branch": 3, "at": "q = (1/7, 1/7, 0)", "equivalent_wavevectors": 4, "frequency_cm-1": 77, "speed_km_per_s": 6.5, "lifetime_ps": 8.1, "percent_of_heat": 1.6}, {"branch": 2, "at": "q = (0, 0, 1/9)", "equivalent_wavevectors": 2, "frequency_cm-1": 28, "speed_km_per_s": 3.7, "lifetime_ps": 46, "percent_of_heat": 1.5}, {"branch": 1, "at": "q = (1/7, 0, 1/9)", "equivalent_wavevectors": 4, "frequency_cm-1": 38, "speed_km_per_s": 3.7, "lifetime_ps": 26, "percent_of_heat": 1.5}], "heat_capacity_weighted_anharmonic_linewidth_percent_of_frequency": 2.4, "cubic_forces_at_classical_thermal_displacements_percent_of_harmonic": 25, "four_phonon_percent_of_heat_carrying_phonons_scattering": 8, "tunnelling_percent_of_conductivity": 7}, "structure": {"cell": {"a": 6.305, "b": 5.464, "c": 4.982}, "sites": [["Li", "4b", 0.2491, 0.1672, 0], ["Mg", "2a", 0, 0.332, 0.4996], ["Ge", "2a", 0, 0.6736, 0.0073], ["O", "2a", 0, 0.3666, 0.8953], ["O", "2a", 0, 0.6695, 0.3609], ["O", "4b", 0.2307, 0.8238, 0.8951]], "relaxed_in": "r²SCAN", "starting_structure": "a calculated one from the Materials Project"}, "ground_state": {"method": "r²SCAN", "program": "dft", "energy_above_hull_meV_per_atom": 0, "magnetic_order": "none"}, "notes_on_the_results": {"notes": ["The conductivity would be 10% higher without four-phonon scattering, and 2% lower in the relaxation-time approximation.", "Our own correction for the longest sound waves, which phono3py's mesh samples poorly, gives 10% of the conductivity.", "The grains' walls are taken to scatter every phonon. The conductivity in grains includes 0.58 W/(m K) of tunnelling, which was calculated again with the walls' scattering added to the modes' widths. The values by axis within one grain include tunnelling.", "Tunnelling isn't calculated again for the mean values without four-phonon scattering and with one isotope of each element, but is held at 0.58 W/(m K).", "By the fitted force constants, the lowest optical mode at Γ is 125 cm⁻¹, moving the atoms mostly along a, with 53% of its kinetic energy on Ge, 25% on O (25% on O3) and 21% on Mg; and the lowest mode of the waves that double the cell, at q = (0, 1/2, 0), is 82 cm⁻¹, moving the atoms mostly along a, with 46% of its kinetic energy on Ge, 34% on O (20% on O3) and 16% on Mg. A mode can be low because its atoms are heavy, so these shares needn't show which atom is held most loosely.", "A separate calculation of its harmonic spectrum, by frozen waves, found no imaginary mode at its own wavevectors."]}, "run_times": {"this_property": ["Drawing of randomly displaced supercells: 2 s on 4 vCPUs (Intel Xeon).", "r²SCAN single point, 90 runs: from 7 s (64 atoms, 6 k-points) to 2.0 min (80 atoms, 2×2×2 k-mesh) on 4 vCPUs, summing to 29 min.", "r²SCAN DFPT permittivity and Born charges with their ground state (16 atoms, 54 k-points, further k-points of its own for the field's response): 47 s on 4 vCPUs (Intel Xeon Platinum 8124M).", "phono3py and FourPhonon, phonon Boltzmann transport with three-phonon scattering and randomly sampled four-phonon processes, after a fit of force constants to given forces (16 atoms, 441 three-phonon q-points): 3.1 min on 16 vCPUs (Intel Xeon).", "Together these used 2.8 vCPU-hours."]}}